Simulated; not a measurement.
{"formula": "Ti4NbZn3", "space_group": "Pmmm", "property": "electric field gradients and quadrupole couplings", "method": {"name": "r²SCAN", "program": "dft", "known_error": "In our tests on 74 crystals, none a known magnet or with a U, 83 quadrupole couplings lay typically 10% from the measured ones, but small ones can be far off, and in four salts with nearly degenerate d orbitals Fe's Mössbauer splittings were mostly 1.6 to 3 times too large."}, "notes": ["The gradients are for atoms at rest. Vzz is the tensor's principal value of largest size. A coupling is the size of eQVzz/h, for the isotope's tabulated quadrupole moment Q (Stone, IAEA, INDC(NDS)-0833, 2021). A site's number counts its element's sites in the structure's order.", "The gradients are those of the magnetic state, whose order, uneven filling of the orbitals or slight distortion can give a site a gradient or an asymmetry that the structure's symmetry forbids. Where it makes a site's atoms differ, the largest is given. An NQR line leaves out the hyperfine field of that order, which would split it.", "The remaining notes are on the crystal's structure and ground state.", "r²SCAN can give a metal moments that are too large, or that the real one lacks, and can choose the wrong order."], "caution": "Some of these results are doubtful; see the notes after them.", "structure": {"cell": {"a": 2.918, "b": 3.607, "c": 12.1}, "sites": [["Ti", "2q", 0, 0, 0.133], ["Ti", "2q", 0, 0, 0.3797], ["Nb", "1f", 0.5, 0.5, 0], ["Zn", "1h", 0.5, 0.5, 0.5], ["Zn", "2t", 0.5, 0.5, 0.2546]], "relaxed_in": "r²SCAN", "starting_structure": "a calculated one from the Alexandria database"}, "values": {"sites": {"Ti1": {"Vzz_1e21_V_per_m2": 1.17, "asymmetry": 0.23, "isotope": "49Ti", "quadrupole_coupling_size_MHz": 6.99, "highest_NQR_line_MHz": 1.49}, "Ti2": {"Vzz_1e21_V_per_m2": 1.82, "asymmetry": 0.27, "isotope": "49Ti", "quadrupole_coupling_size_MHz": 10.9, "highest_NQR_line_MHz": 2.32}, "Nb": {"Vzz_1e21_V_per_m2": 4.72, "asymmetry": 0.93, "Vzz_axis": "along a (towards a neighbouring Nb)", "isotope": "93Nb", "quadrupole_coupling_size_MHz": 36.5, "highest_NQR_line_MHz": 5.64}, "Zn1": {"Vzz_1e21_V_per_m2": -3.41, "asymmetry": 0.06, "isotope": "67Zn", "quadrupole_coupling_size_MHz": 10.1, "highest_NQR_line_MHz": 3.02}, "Zn2": {"Vzz_1e21_V_per_m2": 3.31, "asymmetry": 0.41, "isotope": "67Zn", "quadrupole_coupling_size_MHz": 9.76, "highest_NQR_line_MHz": 2.84}}}, "ground_state": {"method": "r²SCAN", "program": "dft", "energy_above_hull_meV_per_atom": 27, "magnetic_order": "antiferromagnetic", "kind_of_order_is_decided_in_this_method": false}, "notes_on_the_results": {"notes": ["By Löwdin's projections, Nb's d orbitals hold 4.67 electrons, and dxy + dx²−y² − (dxz + dyz)/2 − dz² is +0.09, with z along the axis of Vzz. These counts move charge from anions to cations, so they compare only between sites with like neighbours, and to about 0.03 electron. A positive imbalance makes Vzz more positive, but uneven p orbitals, which aren't counted, often outweigh it.", "At Ti1, Ti2, Zn1 and Zn2, a coarser mesh of k-points may change the gradient by up to a quarter, or by 0.04 × 10²¹ V/m² where it is small.", "Where the asymmetry is near 1, Vzz's sign and axis say little.", "The remaining notes are on the crystal's structure and ground state.", "The crystal's relaxation began in space group P4/mmm with 8 atoms in the primitive cell, and didn't keep that symmetry.", "The magnetic order is undecided, since a start with parallel spins from this structure ends lower.", "Against the structure on which the magnetic orders were first compared, the lowest one's relaxation strains the crystal by up to 11.0%.", "Relaxed from the crystal's structure, a start with parallel spins ends as low or lower, so the magnetic order is in doubt."]}, "run_times": {"this_property": ["r²SCAN single point with electric field gradients, 2 runs (16 atoms, spin-polarised): 21 s (330 k-points) and 59 s (756 k-points) on 16 vCPUs (AMD EPYC).", "r²SCAN single point (16 atoms, 384 k-points, spin-polarised): 52 s on 16 vCPUs (AMD EPYC).", "Together these used 35 vCPU-minutes."]}}